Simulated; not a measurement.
{"series": "Responses to fields and strains: HfO2 with 1 X on cation sites and 2 Ta on cation sites, in a cell of 32 formula units, stress-free", "what_changes": "the element X", "about": "These values are gathered from the members' own records, and the series may have further members that aren't given here. A pair of members is compared in the methods that have both. The methods disagree on it if two put it in opposite orders, each by more than any stated margin, and it's otherwise too close to tell if one is within that margin. Signs are counted likewise. A percentage is null where the mean size is within the margin. Agreement between methods doesn't show that they're right.", "quantities": [{"quantity": "the polar phase's mean static permittivity", "methods_and_checks": ["DFT, for one domain at 0 K, from structures that the learned potential PET-MAD proposed. Each functional has its own relaxations. Against measurements, the static permittivity of stress-free cells in r²SCAN+rVV10 had errors of −31 to +145% (8 values) in HfO2 and its alloys and −11 to +27% (6 values) in ZrO2 and its alloys."], "members": [{"member": "Mg", "r²SCAN+rVV10": 21.4, "r²SCAN": 22.2, "PBEsol": 22.8, "LDA": 21.5, "HSE06": 21.4}, {"member": "Ca", "r²SCAN+rVV10": 21.5, "r²SCAN": 22.3, "PBEsol": 22.8, "LDA": 21.6, "HSE06": 21.4}, {"member": "Sr", "r²SCAN+rVV10": 21.8, "r²SCAN": 22.6, "PBEsol": 23.2, "LDA": 21.8, "HSE06": 21.8}, {"member": "Ba", "r²SCAN+rVV10": 22.5, "r²SCAN": 23.5, "PBEsol": 23.9, "LDA": 22.5, "HSE06": 22.7}], "agreement": {"margin": 0.2, "all methods": {"on_each_member's_sign": {"agree": 4, "disagree": 0}, "on_each_pair's_order": {"agree": 4, "disagree": 0, "too_close_to_tell": 2}}, "r²SCAN against r²SCAN+rVV10": {"on_each_member's_sign": {"agree": 4, "disagree": 0}, "on_each_pair's_order": {"agree": 5, "disagree": 0, "too_close_to_tell": 1}, "mean_difference": 0.85, "mean_absolute_difference_as_percent_of_the_mean_size": 3.9, "mean_absolute_difference_in_changes_between_members_as_percent_of_their_mean_size": 16.7}, "PBEsol against r²SCAN+rVV10": {"on_each_member's_sign": {"agree": 4, "disagree": 0}, "on_each_pair's_order": {"agree": 5, "disagree": 0, "too_close_to_tell": 1}, "mean_difference": 1.38, "mean_absolute_difference_as_percent_of_the_mean_size": 6.3, "mean_absolute_difference_in_changes_between_members_as_percent_of_their_mean_size": 8.3}, "LDA against r²SCAN+rVV10": {"on_each_member's_sign": {"agree": 4, "disagree": 0}, "on_each_pair's_order": {"agree": 4, "disagree": 0, "too_close_to_tell": 2}, "mean_difference": 0.05, "mean_absolute_difference_as_percent_of_the_mean_size": 0.2, "mean_absolute_difference_in_changes_between_members_as_percent_of_their_mean_size": 11.1}, "HSE06 against r²SCAN+rVV10": {"on_each_member's_sign": {"agree": 4, "disagree": 0}, "on_each_pair's_order": {"agree": 5, "disagree": 0, "too_close_to_tell": 1}, "mean_difference": 0.025, "mean_absolute_difference_as_percent_of_the_mean_size": 0.3, "mean_absolute_difference_in_changes_between_members_as_percent_of_their_mean_size": 25.0}}}, {"quantity": "the polar phase's e33, in C/m²", "methods_and_checks": ["DFT, for one domain at 0 K, from structures that the learned potential PET-MAD proposed. Each functional has its own relaxations. Signs are for an axis along the polarisation, as counted from the fluorite structure. This quantity wasn't checked against measurements in HfO2 or ZrO2."], "members": [{"member": "Mg", "r²SCAN+rVV10": -1.41, "r²SCAN": -1.31, "PBEsol": -1.34, "LDA": -1.47, "HSE06": -1.33}, {"member": "Ca", "r²SCAN+rVV10": -1.37, "r²SCAN": -1.25, "PBEsol": -1.3, "LDA": -1.44, "HSE06": -1.27}, {"member": "Sr", "r²SCAN+rVV10": -1.41, "r²SCAN": -1.29, "PBEsol": -1.33, "LDA": -1.48, "HSE06": -1.31}, {"member": "Ba", "r²SCAN+rVV10": -1.49, "r²SCAN": -1.38, "PBEsol": -1.42, "LDA": -1.57, "HSE06": -1.4}], "agreement": {"margin": 0.015, "all methods": {"on_each_member's_sign": {"agree": 4, "disagree": 0}, "on_each_pair's_order": {"agree": 5, "disagree": 0, "too_close_to_tell": 1}}, "r²SCAN against r²SCAN+rVV10": {"on_each_member's_sign": {"agree": 4, "disagree": 0}, "on_each_pair's_order": {"agree": 5, "disagree": 0, "too_close_to_tell": 1}, "mean_difference": 0.112, "mean_absolute_difference_as_percent_of_the_mean_size": 7.9, "mean_absolute_difference_in_changes_between_members_as_percent_of_their_mean_size": 19.4}, "PBEsol against r²SCAN+rVV10": {"on_each_member's_sign": {"agree": 4, "disagree": 0}, "on_each_pair's_order": {"agree": 5, "disagree": 0, "too_close_to_tell": 1}, "mean_difference": 0.0725, "mean_absolute_difference_as_percent_of_the_mean_size": 5.1, "mean_absolute_difference_in_changes_between_members_as_percent_of_their_mean_size": 8.3}, "LDA against r²SCAN+rVV10": {"on_each_member's_sign": {"agree": 4, "disagree": 0}, "on_each_pair's_order": {"agree": 5, "disagree": 0, "too_close_to_tell": 1}, "mean_difference": -0.07, "mean_absolute_difference_as_percent_of_the_mean_size": 4.9, "mean_absolute_difference_in_changes_between_members_as_percent_of_their_mean_size": 16.7}, "HSE06 against r²SCAN+rVV10": {"on_each_member's_sign": {"agree": 4, "disagree": 0}, "on_each_pair's_order": {"agree": 5, "disagree": 0, "too_close_to_tell": 1}, "mean_difference": 0.0925, "mean_absolute_difference_as_percent_of_the_mean_size": 6.5, "mean_absolute_difference_in_changes_between_members_as_percent_of_their_mean_size": 19.4}}}, {"quantity": "the polar phase's d33 with its plane clamped, in pm/V", "methods_and_checks": ["DFT, for one domain at 0 K, from structures that the learned potential PET-MAD proposed. Each functional has its own relaxations. Signs are for an axis along the polarisation, as counted from the fluorite structure. This quantity wasn't checked against measurements in HfO2 or ZrO2."], "members": [{"member": "Mg", "r²SCAN+rVV10": -3.51, "r²SCAN": -3.24, "PBEsol": -3.51, "LDA": -3.71, "HSE06": -3.27}, {"member": "Ca", "r²SCAN+rVV10": -3.46, "r²SCAN": -3.14, "PBEsol": -3.43, "LDA": -3.67, "HSE06": -3.15}, {"member": "Sr", "r²SCAN+rVV10": -3.64, "r²SCAN": -3.3, "PBEsol": -3.59, "LDA": -3.86, "HSE06": -3.3}, {"member": "Ba", "r²SCAN+rVV10": -4.02, "r²SCAN": -3.68, "PBEsol": -3.97, "LDA": -4.29, "HSE06": -3.66}], "agreement": {"margin": 0.05, "all methods": {"on_each_member's_sign": {"agree": 4, "disagree": 0}, "on_each_pair's_order": {"agree": 4, "disagree": 0, "too_close_to_tell": 2}}, "r²SCAN against r²SCAN+rVV10": {"on_each_member's_sign": {"agree": 4, "disagree": 0}, "on_each_pair's_order": {"agree": 5, "disagree": 0, "too_close_to_tell": 1}, "mean_difference": 0.317, "mean_absolute_difference_as_percent_of_the_mean_size": 8.7, "mean_absolute_difference_in_changes_between_members_as_percent_of_their_mean_size": 12.7}, "PBEsol against r²SCAN+rVV10": {"on_each_member's_sign": {"agree": 4, "disagree": 0}, "on_each_pair's_order": {"agree": 5, "disagree": 0, "too_close_to_tell": 1}, "mean_difference": 0.0325, "mean_absolute_difference_as_percent_of_the_mean_size": 0.9, "mean_absolute_difference_in_changes_between_members_as_percent_of_their_mean_size": 9.4}, "LDA against r²SCAN+rVV10": {"on_each_member's_sign": {"agree": 4, "disagree": 0}, "on_each_pair's_order": {"agree": 5, "disagree": 0, "too_close_to_tell": 1}, "mean_difference": -0.225, "mean_absolute_difference_as_percent_of_the_mean_size": 6.2, "mean_absolute_difference_in_changes_between_members_as_percent_of_their_mean_size": 12.2}, "HSE06 against r²SCAN+rVV10": {"on_each_member's_sign": {"agree": 4, "disagree": 0}, "on_each_pair's_order": {"agree": 4, "disagree": 0, "too_close_to_tell": 2}, "mean_difference": 0.312, "mean_absolute_difference_as_percent_of_the_mean_size": 8.5, "mean_absolute_difference_in_changes_between_members_as_percent_of_their_mean_size": 21.5}}}, {"quantity": "the tetragonal phase's mean static permittivity", "methods_and_checks": ["DFT, for one domain at 0 K, from structures that the learned potential PET-MAD proposed. Each functional has its own relaxations. Against measurements, the static permittivity of stress-free cells in r²SCAN+rVV10 had errors of −31 to +145% (8 values) in HfO2 and its alloys and −11 to +27% (6 values) in ZrO2 and its alloys."], "members": [{"member": "Mg", "note": "In r²SCAN+rVV10 and PBEsol the tetragonal cell has distorted with the cell's own period, and only 66 to 76% of the Hf and Zr that could have eight bonds keep them. That can halve its permittivity. The other methods are in a less distorted form. In r²SCAN+rVV10 the tetragonal cell would deform if it were wholly free, so its permittivity is only that of a held cell. The other methods weren't tested for that.", "LDA": 81.9}, {"member": "Ca", "note": "In every method the tetragonal cell has distorted with the cell's own period, and only 34 to 38% of the Hf and Zr that could have eight bonds keep them. That can halve its permittivity.", "r²SCAN+rVV10": 28.1, "r²SCAN": 28.9, "PBEsol": 30.1, "LDA": 28.6, "HSE06": 28.1}, {"member": "Sr", "note": "In every method the tetragonal cell has distorted with the cell's own period, and only 34 to 38% of the Hf and Zr that could have eight bonds keep them. That can halve its permittivity.", "r²SCAN+rVV10": 28.5, "r²SCAN": 29.3, "PBEsol": 30.7, "LDA": 29.1, "HSE06": 28.4}, {"member": "Ba", "note": "In every method the tetragonal cell has distorted with the cell's own period, and only 31 to 41% of the Hf and Zr that could have eight bonds keep them. That can halve its permittivity.", "r²SCAN+rVV10": 29.5, "r²SCAN": 30.3, "PBEsol": 32.6, "LDA": 31.1, "HSE06": 29.3}]}, {"quantity": "the monoclinic phase's mean static permittivity", "methods_and_checks": ["DFT, for one domain at 0 K, from structures that the learned potential PET-MAD proposed. Each functional has its own relaxations. Against measurements, the static permittivity of stress-free cells in r²SCAN+rVV10 had errors of −31 to +145% (8 values) in HfO2 and its alloys and −11 to +27% (6 values) in ZrO2 and its alloys."], "members": [{"member": "Mg", "r²SCAN+rVV10": 17.8, "r²SCAN": 18.2, "PBEsol": 18.8, "LDA": 17.9, "HSE06": 17.5}, {"member": "Ca", "r²SCAN+rVV10": 17.8, "r²SCAN": 18.2, "PBEsol": 18.8, "LDA": 17.9, "HSE06": 17.5}, {"member": "Sr", "r²SCAN+rVV10": 18.1, "r²SCAN": 18.5, "PBEsol": 19.0, "LDA": 18.1, "HSE06": 17.8}, {"member": "Ba", "r²SCAN+rVV10": 18.5, "r²SCAN": 19.2, "PBEsol": 19.5, "LDA": 18.6, "HSE06": 18.7}], "agreement": {"margin": 0.2, "all methods": {"on_each_member's_sign": {"agree": 4, "disagree": 0}, "on_each_pair's_order": {"agree": 3, "disagree": 0, "too_close_to_tell": 3}}, "r²SCAN against r²SCAN+rVV10": {"on_each_member's_sign": {"agree": 4, "disagree": 0}, "on_each_pair's_order": {"agree": 5, "disagree": 0, "too_close_to_tell": 1}, "mean_difference": 0.475, "mean_absolute_difference_as_percent_of_the_mean_size": 2.6, "mean_absolute_difference_in_changes_between_members_as_percent_of_their_mean_size": 37.5}, "PBEsol against r²SCAN+rVV10": {"on_each_member's_sign": {"agree": 4, "disagree": 0}, "on_each_pair's_order": {"agree": 3, "disagree": 0, "too_close_to_tell": 3}, "mean_difference": 0.975, "mean_absolute_difference_as_percent_of_the_mean_size": 5.4, "mean_absolute_difference_in_changes_between_members_as_percent_of_their_mean_size": 12.5}, "LDA against r²SCAN+rVV10": {"on_each_member's_sign": {"agree": 4, "disagree": 0}, "on_each_pair's_order": {"agree": 3, "disagree": 0, "too_close_to_tell": 3}, "mean_difference": 0.075, "mean_absolute_difference_as_percent_of_the_mean_size": 0.4, "mean_absolute_difference_in_changes_between_members_as_percent_of_their_mean_size": 12.5}, "HSE06 against r²SCAN+rVV10": {"on_each_member's_sign": {"agree": 4, "disagree": 0}, "on_each_pair's_order": {"agree": 5, "disagree": 0, "too_close_to_tell": 1}, "mean_difference": -0.175, "mean_absolute_difference_as_percent_of_the_mean_size": 1.5, "mean_absolute_difference_in_changes_between_members_as_percent_of_their_mean_size": 62.5}}}]}